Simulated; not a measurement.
{"formula": "MnFe", "space_group": "C2/m", "property": "plasma frequency and Fermi velocity", "method": {"name": "r²SCAN", "program": "The DFT code and BoltzTraP2 26.3.1", "known_error": "In our tests on 28 metals, its plasma frequencies missed the measured ones by 13% in the median and were mostly too high, most of all in the magnets Fe and FeSn, at 1.7 and 2.6 times the measured."}, "notes": ["BoltzTraP2 interpolated the bands from 4661 irreducible k-points. The sums over the Fermi surface are at 300 K, without spin–orbit coupling. The plasma frequency is Drude's, unscreened. All electrons are taken to have one mean free path λ, which isn't calculated. Correlations that make electrons heavier are left out.", "These are the figures of the magnetic order that is given, and can change much with that order.", "The remaining notes are on the crystal's structure and ground state.", "r²SCAN puts the magnetic metals Cr, Fe and Co too low in energy beside many of their compounds, so one that has been made can seem unstable, most of all where that element is among its competing phases.", "A non-collinear magnetic order, of which none was calculated, may be lower.", "r²SCAN can give a metal moments that are too large, or that the real one lacks, and can choose the wrong order.", "r²SCAN's large moments on Mn made several metals' volumes over 5% too large in our tests."], "caution": "The crystal's structure or ground state is in some doubt; see the notes after the results.", "values": {"plasma_frequency_eV": 3.01, "rms_fermi_velocity_1e5_m_per_s": 2.7, "resistivity_times_mean_free_path_1e-16_ohm_m2": 16.8, "lowest_plasma_frequency_eV": 2.63, "highest_plasma_frequency_eV": 3.2, "resistivity_times_mean_free_path_along_best_axis_1e-16_ohm_m2": 14.5, "resistivity_times_mean_free_path_along_worst_axis_1e-16_ohm_m2": 22.2}, "structure": {"cell": {"a": 9.633, "b": 2.615, "c": 4.587, "beta": 114.83}, "sites": [["Mn", "4i", 0.1234, 0, 0.475], ["Fe", "4i", 0.3765, 0, 0.0113]], "relaxed_in": "r²SCAN", "starting_structure": "a calculated one from the Alexandria database"}, "ground_state": {"method": "r²SCAN", "program": "dft", "energy_above_hull_meV_per_atom": 156, "magnetic_order": "antiferromagnetic"}, "notes_on_the_results": {"notes": ["The plasma frequency is 3.20 eV at 6° from a, 3.17 along b and 2.63 at 6° from the normal to the ab plane, with a root mean square of 3.01. On their own k-mesh, these sums have 0.62 states per eV and atom at the Fermi level.", "The resistivity times λ is 14.5 × 10⁻¹⁶ Ω m² along b, 15.6 at 5° from a and 22.2 at 5° from the normal to the ab plane, with a harmonic mean of 16.8.", "The remaining notes are on the crystal's structure and ground state.", "Another structure of this formula, one from the Materials Project in space group P4/mmm, lies 41 meV per atom below the crystal."]}, "run_times": {"this_property": ["r²SCAN single point with band energies, 16 runs (8 atoms, 800 k-points, spin-polarised): from 16 s (bands at 505 k-points) to 28 s (bands at 583 k-points) on 16 vCPUs (AMD EPYC), summing to 5.8 min.", "BoltzTraP2, band interpolation and Boltzmann transport, 3 runs (8 atoms): from 5 s (12 bands, 208 irreducible k-points) to 12 s (14 bands, 1,513 irreducible k-points) on 4 vCPUs (AMD EPYC), summing to 23 s.", "BoltzTraP2, band interpolation and Boltzmann transport (8 atoms, 14 bands, 4,661 irreducible k-points): 81 s on 32 vCPUs (AMD EPYC).", "Together these used 2.3 vCPU-hours."]}}